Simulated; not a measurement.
{"title": "A matched pair for the selective deposition of Ru: Ru(dmbd)(CO)₃, with no inhibitor, on Pt(111) and on SiOCH", "precursor": "Ru(dmbd)(CO)₃ [tricarbonyl(2,3-dimethylbutadiene)ruthenium]", "co-reactant": "H₂ [hydrogen]", "series": ["Selective deposition: Ru(dmbd)(CO)₃ [tricarbonyl(2,3-dimethylbutadiene)ruthenium], with no inhibitor, on two surfaces. The first is each member in turn, and the second is methylated amorphous SiO₂ (a model of SiOCH), with 2.8 Si–CH₃ and 1.4 OH per nm²"], "method": "Plane-wave PAW DFT, on periodic slabs. Learned potentials quenched any glass and proposed the poses and paths, and r²SCAN+rVV10 refined the lowest, so it gives the structures, bond lengths and charges. The other functionals' energies are single points on those structures, with hybrids only where the slab has a gap. A lower pose or path may exist, and only a few sorts of first reaction were searched.", "known_errors": "Such calculations failed our test of whether they predict a measured selectivity. A kinetic rule, which we fixed beforehand, turned their energies into a call of growth on one surface, on the other, or with no selectivity. It was right for 22 of 50 published cases (44%), where always saying “no selectivity” is right for 25. Of the 25 selective cases it got 6 and had 3 backwards, and it called 9 of the other 25 selective. Where all the functionals agreed it was right for 19 of 38. On 24 further cases it got 11, as does that same guess. This tests the slabs, the energies and that rule together, and says nothing of any one energy's accuracy. The simpler comparisons of rates that are given here weren't tested themselves, and neither they nor the methods' agreement should be read as a forecast of whether or where a film grows. Each surface is one small, ideal patch, which is taken to stay as it is. A rate is that of the most reactive site that was found, however scarce, so a face with few such sites can seem as reactive as one with many. Steps, grain boundaries, dirt, later reactions, the precursor's decomposition in the gas and the growth of nuclei are left out, so a ratio of first steps' rates isn't a film's selectivity. This method's transition states missed our check against measurements: r²SCAN+rVV10 put 18 of 19, mostly of small molecules on silicon and metals, lower against the gas than experiments do, and was off by 0.38 eV on average (76% of their mean size, or 3.7 decades in a rate at 250 °C), and rev-vdW-DF2 by 0.30 eV (59%). A second check judged r²SCAN+rVV10's mean errors by pass marks that we fixed beforehand. Its measurements are mostly of small molecules, and its desorptions mostly of weakly bound ones, near 200 K. The 55 free-energy barriers to desorption from metals were 22% off, mostly too high, which passes, but is no better than guessing one value for all (rev-vdW-DF2 was 30% off, mostly too low, and misses). Without Au and Ag r²SCAN+rVV10's error is 32%, which would miss. The 31 on bare oxides and graphite were 18% off, which passes (rev-vdW-DF2 was 29% off, and misses). The 20 prefactors of desorption were 1.5 decades off, mostly too high, which only just passes, but is no better than guessing one value for all. The 16 free-energy barriers to a first reaction on metals were 26% off, mostly too low, which misses (rev-vdW-DF2 was 26% off, mostly too low, and misses). The 14 free-energy barriers to a layer's decomposition on metals were 51% off, mostly too high, which misses, and is no better than guessing one value for all (rev-vdW-DF2 was 50% off, and misses). The worst was four times too high, in a perfect layer that left its fragments no free site, and 3 more layers gave no value. The 10 chances that a precursor reacts at a collision were 4.2 decades off, too high in 8, which misses, and is no better than guessing one value for all (rev-vdW-DF2 was 4.0 decades off, too high in 8, and misses). About half of those references are our estimates from the dose that saturates a face, whereas the calculation is for its best site. The 12 chances that H₂ or CH₄ reacts at a collision with a metal were 1.6 decades off, too high in 12, which passes (rev-vdW-DF2 was 1.0 decades off, too high in 10, and passes). The 43 full layers' densities were 27% off, which misses. On metals the outcome was right for 42 of 43 molecules that react on heating, and 18 of 27 that leave whole, which misses. Another 5 of its slowest cases hadn't ended. No rate was checked for a precursor of Mo, Ru or Hf, on a native oxide, or for any precursor on a layer. The SiOCH slab may not be in its lowest form. ", "definitions": "Energies are electronic ones, in eV, with no zero-point term. A binding energy, a top and a reaction energy count from the surface and the molecule apart, and are negative where they lie lower. A reaction's top is its highest saddle, or what stands in for one, and its products may lie higher still. Its barrier is that top above the whole molecule's bound state, as it's given. No barrier was searched between that state and the gas or a path's start, so the desorption barrier is taken as the binding's size. A reaction's values are those of the site where its path was followed, and its product may lie lower at another. A table of the fastest reaction's rates takes each method's own fastest at each temperature. A star marks what is bound to the surface, and ·H a molecule or ligand that has taken up a hydrogen.", "rates": {"about": "Rates are by transition-state theory, from each named method's energies on r²SCAN+rVV10's structures, with a value for each temperature. The spread is the range of the methods' logarithms. rev-vdW-DF2 and optB88-vdW are close kin, so their agreement shows little. Gases are ideal, with their translation, rigid rotation, symmetry number and spin. Calculated vibrations are r²SCAN+rVV10's harmonic ones, of the whole molecule and of the surface's light atoms that it engages. A small imaginary one counts as real, and any under 50 cm⁻¹ is raised to that. Estimated vibrations come from a rule of ours, which turns a gas's rigid motions into soft vibrations and is fitted to calculated ones, so their prefactors are only typical ones. On 919 calculated states, most of them outside that fit, it misses the free energy's thermal part by 12% on average (about 13-fold in a rate at 280 °C), and by far more with bulky ligands, so it's shifted to match a like calculated state where there is one. Where H₂ meets a precursor's fragment, the estimate for a top or an added product is instead the median of the like calculated ones, which misses those by 7% on average. Every site is taken to cover 0.2 nm², to match the calculated one, to ignore its neighbours and to trap each molecule that strikes it while it's empty. Desorption follows from that by detailed balance. “At once” marks a constant over kT/h, about 10¹³ s⁻¹, where this theory fails and no spread is given. A reaction's rate is how fast an unreacted site is converted for good, if that were its only reaction. A product can fall back until its by-product leaves, or until a further step uses it up, which is assumed to take a second. Only the time that a site spends unreacted is counted, so a rate can exceed that step's. A reaction with no barrier, whose product lies below the bound molecule, is taken straight from the gas, with no wait as that molecule, so its rate is an upper limit. An H atom that splits off an arriving molecule on a metal is assumed not to return. The rate includes the wait for a molecule, so it can't exceed the collisions, and methods that all reach that limit may still differ on the barrier. Tunnelling, other conformers and a weakly bound molecule's free gliding are left out, so the spread isn't the whole error. These are single steps on an ideal face, and not rates of growth.", "celsius": [150, 250, 350], "pressures_Pa": {"precursor": 10, "co-reactant": 100}}, "surfaces": {"Pt(111)": {"is": "bare Pt(111)", "work_function_eV": {"r²SCAN+rVV10": 5.82}}, "SiOCH": {"is": "methylated amorphous SiO₂ (a model of SiOCH), with 2.8 Si–CH₃ and 1.4 OH per nm²", "note": "This is one patch of 1.5 nm² of one glass, whose sites differ from each other and from other patches'. It has strained small rings, and hollows about 5 Å deep. Its methyls are all on top, where a real low-k film also has them inside, and often pores.", "slab's_band_edges_from_the_vacuum_eV": {"r²SCAN+rVV10": {"highest_filled": -7.73, "lowest_empty": -1.43}, "HSE06-D3(BJ)": {"highest_filled": -8.57, "lowest_empty": -1.24}}}}, "precursor_on_the_clean_surfaces": {"Pt(111)": {"cell": "1.07 nm², 64 atoms before the gas, 3×3 k-points and 570 eV", "doubts": ["Some of these results are doubtful; see the notes after them."], "whole_molecule": {"held_by": "3 bonds between its C and the face's Pt and 3 bonds between its Ru and the face's Pt", "shortest_distances_Å": {"its C to the face's Pt": 1.94, "its Ru to the face's Pt": 2.77}, "its_most_stretched_bond": "Ru–C, by 27%", "bader_charge_of_the_bound_molecule_e": 0.22, "binding_energy_eV": {"r²SCAN+rVV10": -3.13, "rev-vdW-DF2": -2.44, "optB88-vdW": -2.44, "spread": "0.69 eV (22%)"}, "vibrations": "calculated", "desorption": {"log10_prefactor_per_second_at_250_C": 20.0, "log10_rate_constant_per_second": {"r²SCAN+rVV10": [-16.6, -9.5, -4.8], "rev-vdW-DF2": [-8.3, -2.9, 0.8], "optB88-vdW": [-8.3, -2.9, 0.8], "spread": [8.3, 6.6, 5.6]}}}, "fastest_reaction_by_r²SCAN+rVV10_at_250_C": {"equation": "Ru(dmbd)(CO)₃ → Ru(dmbd)(CO)₂* + CO*", "doubts": ["Some of these results are doubtful; see the notes after them."], "sort": "scission of its Ru–CO bond", "lengths_at_its_top_Å": {"Ru–C, parting": 2.64}, "bader_charge_of_the_gas's_atoms_at_its_end_e": 0.18, "barrier_eV": {"r²SCAN+rVV10": 0.11, "rev-vdW-DF2": 0.17, "optB88-vdW": 0.17, "spread": "0.06 eV (55%)"}, "top_eV": {"r²SCAN+rVV10": -3.02, "rev-vdW-DF2": -2.27, "optB88-vdW": -2.27, "spread": "0.75 eV (25%)"}, "vibrations": "calculated", "log10_prefactor_per_second_at_250_C": 12.9, "notes_on_the_results": {"doubts": ["Its reaction energy is that of a lower form of the product, to which no way was calculated."]}}, "log10_rate_of_the_fastest_reaction_per_site_per_second": {"r²SCAN+rVV10": [4.2, 4.1, 4.1], "rev-vdW-DF2": [4.2, 4.1, 4.1], "optB88-vdW": [4.2, 4.1, 4.1], "spread": [0.0, 0.0, 0.0]}, "other_reactions": [{"equation": "Ru(dmbd)(CO)₃ → C₉H₉O₃Ru* + H*, by C–H scission", "r²SCAN+rVV10": {"top_eV": -2.6}}, {"equation": "Ru(dmbd)(CO)₃ → Ru(CO)₃* + dmbd*", "notes_on_the_results": {"doubts": ["It rises to its products, with no saddle.", "At 250 °C its product mostly falls back."]}}], "notes_on_the_results": {"doubts": ["The bound molecule has a bond far longer than in the gas (Ru–C, by 27%), so it's only loosely called whole.", "The program warned of the electronic state or energy of the bound molecule (unconfirmed nonmagnetic state)."]}}, "SiOCH": {"cell": "1.45 nm², 109 atoms before the gas, 1×1 k-points and 540 eV", "whole_molecule": {"held_by": "1 hydrogen bond between its O and the face's H", "shortest_distances_Å": {"its O to the face's H": 2.14}, "bader_charge_of_the_bound_molecule_e": 0.0, "binding_energy_eV": {"r²SCAN+rVV10": -0.69, "rev-vdW-DF2": -0.59, "optB88-vdW": -0.89, "HSE06-D3(BJ)": -0.77, "ωB97M-V": -0.72, "spread": "0.30 eV (43%)"}, "vibrations": "calculated", "desorption": {"log10_rate_constant_per_second": {"r²SCAN+rVV10": [11.8, "at once", "at once"], "rev-vdW-DF2": [12.9, "at once", "at once"], "optB88-vdW": [9.3, 11.1, 12.3], "HSE06-D3(BJ)": [10.8, 12.3, "at once"], "ωB97M-V": [11.3, 12.7, "at once"], "spread": [3.6, null, null]}}}, "fastest_reaction_by_r²SCAN+rVV10_at_250_C": {"equation": "O–H* + Ru(dmbd)(CO)₃ → O–Ru(CO)₃(dmbd·H)*", "doubts": ["Some of these results are doubtful; see the notes after them."], "sort": "addition of the face's O–H to its dmbd ligand and its Ru", "lengths_at_its_top_Å": {"O–H, parting": 1.56, "H–C, forming": 1.22, "Ru–O, forming": 2.97}, "bader_charge_of_the_gas's_atoms_at_its_end_e": 0.7, "barrier_eV": {"r²SCAN+rVV10": 1.22, "rev-vdW-DF2": 1.19, "optB88-vdW": 1.19, "HSE06-D3(BJ)": 1.28, "ωB97M-V": 1.23, "spread": "0.09 eV (7%)"}, "top_eV": {"r²SCAN+rVV10": 0.53, "rev-vdW-DF2": 0.6, "optB88-vdW": 0.3, "HSE06-D3(BJ)": 0.51, "ωB97M-V": 0.5, "spread": "0.30 eV (57%)"}, "vibrations": "calculated", "log10_prefactor_per_second_at_250_C": 12.1, "notes_on_the_results": {"doubts": ["By r²SCAN+rVV10 at 250 °C its product mostly falls back, so its rate rests on the assumed further step, and would be higher if that is quicker.", "A path with a saddle 0.34 eV lower was passed over, for its poorer product or its other stages."]}}, "log10_rate_of_the_fastest_reaction_per_site_per_second": {"r²SCAN+rVV10": [-9.1, -9.5, -9.6], "rev-vdW-DF2": [-10.1, -10.9, -9.9], "optB88-vdW": [-6.3, -7.4, -7.6], "HSE06-D3(BJ)": [-9.0, -9.9, -9.7], "ωB97M-V": [-8.7, -9.1, -9.5], "spread": [3.8, 3.5, 2.3]}, "other_reactions": [{"equation": "Ru(dmbd)(CO)₃ → Ru(dmbd)(CO)₂* + CO", "r²SCAN+rVV10": {"top_eV": 0.94, "reaction_energy_with_the_by_product_in_the_gas_eV": 1.06}}]}}, "co_reactant_on_the_clean_surface": {"Pt(111)": {"cell": "1.07 nm², 64 atoms before the gas, 3×3 k-points and 570 eV", "doubts": ["Some of these results are doubtful; see the notes after them."], "whole_molecule": {"held_by": "no bond or hydrogen bond, going by distances", "shortest_distances_Å": {"its H to the face's Pt": 2.55}, "bader_charge_of_the_bound_molecule_e": -0.01, "binding_energy_eV": {"r²SCAN+rVV10": -0.08, "rev-vdW-DF2": -0.05, "optB88-vdW": -0.07, "spread": "0.03 eV"}, "vibrations": "calculated", "desorption": {"log10_prefactor_per_second_at_250_C": 11.1, "log10_rate_constant_per_second": {"r²SCAN+rVV10": [11.1, 11.1, 11.1], "rev-vdW-DF2": [11.4, 11.4, 11.3], "optB88-vdW": [11.2, 11.2, 11.2], "spread": [0.3, 0.3, 0.2]}}}, "fastest_reaction_by_r²SCAN+rVV10_at_250_C": {"equation": "H₂ → H* + H* (one of its paths)", "doubts": ["Some of these results are doubtful; see the notes after them."], "sort": "a reaction in which its H–H bond parts", "bader_charge_of_the_gas's_atoms_at_its_end_e": -0.01, "reaction_energy_eV": {"r²SCAN+rVV10": -1.05, "rev-vdW-DF2": -0.78, "optB88-vdW": -0.69, "spread": "0.36 eV (34%)"}, "vibrations": "calculated", "notes_on_the_results": {"doubts": ["No barrier was found on the path to its product. By r²SCAN+rVV10 at 250 °C its H could return within a second, so its rate holds only if that H is carried off."]}}, "log10_rate_of_the_fastest_reaction_per_site_per_second": {"r²SCAN+rVV10": [6.3, 6.2, 6.2], "rev-vdW-DF2": [6.3, 6.2, 6.2], "optB88-vdW": [6.3, 6.2, 6.2], "spread": [0.0, 0.0, 0.0]}, "other_reactions": [{"equation": "H₂ → H* + H* (one of its paths)", "doubts": ["Some of these results are doubtful; see the notes after them."], "r²SCAN+rVV10": {"top_eV": -0.06, "reaction_energy_eV": -1.05}, "notes_on_the_results": {"doubts": ["Its saddle is very loose, or another motion's."]}}], "notes_on_the_results": {"doubts": ["The program warned of the electronic state or energy of the bound molecule (unconfirmed nonmagnetic state)."]}}}, "co_reactant_on_what_the_precursor_leaves_at_250_C": {"SiOCH": {"the_fragment": "It's the product of O–H* + Ru(dmbd)(CO)₃ → O–Ru(CO)₃(dmbd·H)*. The fragment is taken as given. By r²SCAN+rVV10 at 250 °C and 10 Pa it forms at 10^-7.8 s⁻¹ for each site, and falls back at 10^1.6 s⁻¹. ·H₂ marks a ligand that has taken up two hydrogens. An atom that is called the face's may be the fragment's.", "cell": "1.45 nm², 132 atoms before the gas, 1×1 k-points and 540 eV", "whole_molecule": {"held_by": "no bond or hydrogen bond, going by distances", "shortest_distances_Å": {"its H to the face's O": 2.68}, "bader_charge_of_the_bound_molecule_e": 0.0, "binding_energy_eV": {"r²SCAN+rVV10": -0.07, "rev-vdW-DF2": -0.08, "optB88-vdW": -0.1, "HSE06-D3(BJ)": -0.08, "ωB97M-V": -0.08, "spread": "0.03 eV"}, "vibrations": "calculated", "desorption": {"log10_prefactor_per_second_at_250_C": 12.6, "log10_rate_constant_per_second": {"r²SCAN+rVV10": [12.8, 12.8, 12.7], "rev-vdW-DF2": [12.7, 12.7, 12.7], "optB88-vdW": [12.4, 12.5, 12.5], "HSE06-D3(BJ)": [12.7, 12.7, 12.6], "ωB97M-V": [12.7, 12.7, 12.7], "spread": [0.4, 0.3, 0.2]}}}, "fastest_reaction_by_r²SCAN+rVV10_at_250_C": {"equation": "Ru(CO)₃(dmbd·H)* + H₂ → RuH(CO)₃* + dmbd·H₂", "doubts": ["Some of these results are doubtful; see the notes after them."], "sort": "transfer of its hydrogen to the fragment's dmbd·H", "lengths_at_its_top_Å": {"H–H, parting": 1.06, "H–C, forming": 1.55, "Ru–H, forming": 1.7}, "barrier_eV": {"r²SCAN+rVV10": 1.05, "rev-vdW-DF2": 1.06, "optB88-vdW": 1.09, "HSE06-D3(BJ)": 0.91, "ωB97M-V": 1.07, "spread": "0.18 eV (17%)"}, "top_eV": {"r²SCAN+rVV10": 0.98, "rev-vdW-DF2": 0.98, "optB88-vdW": 0.98, "HSE06-D3(BJ)": 0.82, "ωB97M-V": 0.99, "spread": "0.17 eV (17%)"}, "reaction_energy_with_the_by_product_in_the_gas_eV": {"r²SCAN+rVV10": 0.89, "rev-vdW-DF2": 0.85, "optB88-vdW": 1.04, "HSE06-D3(BJ)": 0.66, "ωB97M-V": 0.86, "spread": "0.38 eV (43%)"}, "the_same_with_the_product_settled_to_a_lower_form_which_the_rates_do_not_use_eV": {"r²SCAN+rVV10": 0.75, "rev-vdW-DF2": 0.75, "optB88-vdW": 0.87, "HSE06-D3(BJ)": 0.5, "ωB97M-V": 0.71, "spread": "0.37 eV (49%)"}, "desorption_barrier_of_the_by_product_eV": {"r²SCAN+rVV10": 0.79, "rev-vdW-DF2": 0.71, "optB88-vdW": 0.96, "HSE06-D3(BJ)": 0.74, "ωB97M-V": 0.87, "spread": "0.25 eV (32%)"}, "vibrations": "calculated", "log10_prefactor_per_second_at_250_C": 11.5, "notes_on_the_results": {"doubts": ["A stretch of its way has no located saddle, and a higher one may lie there."]}}, "log10_rate_of_the_fastest_reaction_per_site_per_second": {"r²SCAN+rVV10": [-7.3, -4.9, -3.1], "rev-vdW-DF2": [-7.3, -4.8, -2.8], "optB88-vdW": [-6.9, -4.2, -2.4], "HSE06-D3(BJ)": [-5.4, -3.5, -2.1], "ωB97M-V": [-5.7, -3.1, -1.3], "spread": [1.9, 1.8, 1.8]}, "other_reactions": [{"equation": "Ru(CO)₃(dmbd·H)* + H₂ → RuH(CO)₃(dmbd·H)* + H*, with that H on an atom that held the fragment", "r²SCAN+rVV10": {"top_eV": 1.14, "reaction_energy_eV": 0.38}, "notes_on_the_results": {"doubts": ["At 250 °C its product mostly falls back."]}}, {"equation": "Ru(CO)₃(dmbd·H)* + H₂ → Ru(CO)₂(dmbd·H)(H₂)* + CO", "doubts": ["Some of these results are doubtful; see the notes after them."], "r²SCAN+rVV10": {"top_eV": 1.34, "reaction_energy_with_the_by_product_in_the_gas_eV": 1.06}, "notes_on_the_results": {"doubts": ["Its saddle is very loose, or another motion's."]}}]}}, "comparison": {"about": "These are calculated steps on ideal slabs, and no forecast of whether or where a film grows, even where the methods agree. A rule that we built on such steps called 22 of 50 published cases of selective deposition rightly (44%), where always saying “no selectivity” gets 25. What follows comes from the same states as the rates above. The precursor's uptake is how often an empty site gains it for at least a second. Where the bound molecule stays that long, every collision is assumed to count, less any that a calculated saddle before that state turns back. Otherwise it's the collisions times the chance of its likeliest reaction that leaves its central atom there. It has a range where a product can fall back or carry that atom off, or where the whole molecule, if it ignored its neighbours, would fill most sites but leaves within a second, as the further step that uses that state up takes a second or no time. Where r²SCAN+rVV10 has a by-product leave within that second, its calculated exit is the further step, and gives no range.", "log10_of_the_precursor's_uptake_on_Pt(111)_over_that_on_SiOCH": {"r²SCAN+rVV10": [13.3, "12.0 to 13.6", "11.1 to 13.7"], "rev-vdW-DF2": [14.3, "12.6 to 15.0", "11.6 to 14.0"], "optB88-vdW": [10.5, "9.7 to 11.5", "9.2 to 11.7"], "spread": [3.8, 3.5, 2.4]}, "at_250_C": "By r²SCAN+rVV10, on Pt(111) the precursor binds by 3.1 eV and stays, and is assumed to be taken up at every collision, which is an upper limit, as any barrier on its way in is left out. On Pt(111) its bound state already has a bond far longer than in the gas, and so is partly reacted. On SiOCH the precursor is taken up by reacting (O–H* + Ru(dmbd)(CO)₃ → O–Ru(CO)₃(dmbd·H)*), at about 10^-9 s⁻¹, or at about 10^-8 s⁻¹ if that product, which can fall back, is used up at once. On SiOCH that reaction may have an easier way than the one that is given, so the rate may be too low. Its calculated uptake is at least tenfold faster on Pt(111) by all 3 methods."}}